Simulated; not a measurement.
{"material": "amorphous Ti₀.₈Si₀.₂O₂ on monolayer MoS₂", "family": "amorphous insulators on monolayer channels", "design": {"channel": "MoS2", "host": "Ti", "guest": "Si", "share": 0.2, "nitrogen": 0}, "what": "one periodic stack of amorphous Ti₀.₈Si₀.₂O₂ and monolayer MoS₂, with two interfaces", "formula": "Mo12Ti32H8O84S24Si8", "method": "A stack is periodic, with one perfect trigonal prismatic sheet of 12 formula units between the two faces of a film of the insulator. The film was melted and quenched alone by the learned potential PET-MAD, with every mass set to 25 u, and four hydrogens on each face, which extra anions balance (two H₂O in an oxide). Restraints kept it within 21 Å, the anions apart, and each hydrogen on an anion near its face. That potential, with D3's dispersion, laid the sheet on the film and set the stack's height. Then r²SCAN+rVV10 relaxed its atoms for up to about eight steps at Γ, and r²SCAN at one other k-point lined up the sheet and the film's middle by the potentials at their atoms. The insulator's edges are medians over 6 cells of the glass alone, which PET-MAD quenched and r²SCAN relaxed. They are from PBE0 with 1/ε∞ of exact exchange, in one snapshot of PET-MAD's zero-point and 300 K vibrations. The sheet is cut from the 2H crystal, as r²SCAN+rVV10 relaxes that. Its edges are the free sheet's in HSE06, each moved as spin–orbit coupling moves r²SCAN's. The code is our DFT code, but for the crystal, the spin–orbit shifts and the glass's ε∞, which are VASP's.", "check_against_measurements": {"summary": "This method failed its check, against 20 barriers for holes by photoemission on MoS₂ and WS₂ of one or more layers. A change of insulator was 1.31 eV off (root mean square), where 0.5 was allowed and predicting no change gives 1.28. The values were 1.0 eV off, and the worst, one each of TiO₂ and ZnO, 2.5 eV. Three changes of channel on silica were 0.95 eV off, against 0.57. Six conduction edges by internal photoemission were from 0.4 eV too low to 1.4 eV too high. These figures are from before hydrogen was tethered to the anions in the melt. The channel's gap, which the barrier for electrons subtracts, is unchecked, as are the density, the permittivity and the bonds.", "properties": {}}, "caveats": ["The barriers rest on the dipoles of the film's faces, which the potential and the assumed amount of hydrogen set, and the standard errors leave that out. The potential feels no long-range field, and nothing keeps a film unpolarised. So a stack's barriers are for the film's middle, between faces whose own can differ by 2 eV. An insulator that is grown on a sheet may meet it quite differently, and its screening of the sheet's gap isn't included.", "A stack has a gap if r²SCAN gives it over 0.3 eV at its one k-point. The others are averaged in, and the mean is unsound if they are the majority.", "By our own rule, a cell is partly crystallised if its cations' strongest Bragg peak is over half a perfect crystal's. Glassy ones have 0.15 to 0.4 of it, and some lie between.", "The hybrid's gaps of these glasses can miss those of real films by about 2 eV either way. Silica's is 9.9 eV against a measured 8.9 (Afanas'ev and Stesmans, 2000).", "The quick quench leaves defects in some films, such as molecules of water, or silicon with under four anions."], "against_photoemission": "This very pair wasn't compared. In the check's TiO₂ on monolayer MoS₂, the barrier for holes is within 0.1 eV of one group's measured value. In the check's TiO₂ on multilayer MoS₂, the barrier for holes is 2.49 eV above one group's measured value. Those two groups' measurements conflict by about 2.5 eV, once the calculated change with thickness is allowed for. This design may miss by another amount.", "this_stack": {"electron_barrier_ev": 0.272, "hole_barrier_ev": 2.9, "r2scan_gap_at_one_k_point_ev": 1.398}, "mean_of_all_stacks": {"electron_barrier_ev": 0.691, "hole_barrier_ev": 2.478, "percent_with_a_gap": 100.0}, "partly_crystallised": false, "strongest_bragg_peak_of_the_cations": 0.21, "closest_pair_across_without_hydrogen": {"atoms": "S–O", "angstrom": 2.98}, "hydrogens_on_no_anion": 0, "oxygens_with_two_or_more_hydrogens": 0, "silicons_with_under_four_anions": 0, "quench_ps": 14.1, "structure_from_learned_potential": {"lattice_angstrom": [[11.0, 0.0, 0.0], [-5.5, 9.526, 0.0], [0.0, 0.0, 25.571]], "sites_fractional": [["Mo", 0.1552, 0.6512, 0.0675], ["S", 0.8207, 0.3169, 0.0065], ["S", 0.822, 0.3171, 0.1277], ["Mo", 0.3234, 0.985, 0.0675], ["S", 0.9888, 0.6524, 0.0071], ["S", 0.9882, 0.6516, 0.1282], ["Mo", 0.1554, 0.1525, 0.0671], ["S", 0.8206, 0.8173, 0.007], ["S", 0.8214, 0.8179, 0.1285], ["Mo", 0.3221, 0.4854, 0.067], ["S", 0.9875, 0.1508, 0.0063], ["S", 0.9885, 0.1522, 0.1279], ["Mo", 0.4892, 0.8179, 0.068], ["S", 0.1554, 0.4854, 0.0063], ["S", 0.1549, 0.4844, 0.128], ["Mo", 0.4886, 0.3185, 0.0671], ["S", 0.1562, 0.9848, 0.0072], ["S", 0.1551, 0.9846, 0.1272], ["Mo", 0.6546, 0.6509, 0.0678], ["S", 0.3219, 0.3189, 0.0062], ["S", 0.3223, 0.3197, 0.1275], ["Mo", 0.821, 0.9844, 0.0676], ["S", 0.4894, 0.6522, 0.0068], ["S", 0.488, 0.6505, 0.1285], ["Mo", 0.6553, 0.1512, 0.0675], ["S", 0.3229, 0.818, 0.007], ["S", 0.3218, 0.8182, 0.1286], ["Mo", 0.8215, 0.4839, 0.0674], ["S", 0.4893, 0.1516, 0.0065], ["S", 0.489, 0.1527, 0.1283], ["Mo", 0.9875, 0.8174, 0.0674], ["S", 0.6557, 0.4856, 0.0066], ["S", 0.6547, 0.4842, 0.1284], ["Mo", 0.9881, 0.3181, 0.0668], ["S", 0.6547, 0.9847, 0.0073], ["S", 0.6557, 0.9858, 0.1288], ["Ti", 0.3674, 0.1324, 0.5728], ["O", 0.0626, 0.9813, 0.3878], ["O", 0.5552, 0.6575, 0.4533], ["O", 0.9884, 0.6954, 0.5167], ["O", 0.1828, 0.0905, 0.5656], ["O", 0.1734, 0.1532, 0.2245], ["O", 0.1639, 0.3237, 0.5639], ["Si", 0.2245, 0.024, 0.37], ["Si", 0.3026, 0.5204, 0.7289], ["O", 0.9172, 0.7859, 0.6192], ["Ti", 0.8735, 0.4448, 0.3902], ["Ti", 0.6501, 0.4044, 0.5685], ["Ti", 0.4783, 0.4809, 0.4975], ["O", 0.7745, 0.3637, 0.5395], ["O", 0.3827, 0.4274, 0.3312], ["O", 0.4408, 0.8254, 0.6408], ["O", 0.2847, 0.9936, 0.6265], ["O", 0.3067, 0.0047, 0.2431], ["O", 0.0546, 0.4829, 0.5232], ["Ti", 0.6766, 0.0673, 0.4015], ["Ti", 0.5315, 0.4205, 0.3013], ["O", 0.8985, 0.2087, 0.5425], ["O", 0.5427, 0.7535, 0.3642], ["O", 0.5632, 0.2914, 0.3404], ["Ti", 0.6332, 0.1862, 0.6697], ["O", 0.8462, 0.3838, 0.8139], ["O", 0.0318, 0.2198, 0.7023], ["O", 0.4824, 0.053, 0.7038], ["Ti", 0.4638, 0.6742, 0.6227], ["O", 0.2184, 0.8473, 0.4558], ["O", 0.6628, 0.5581, 0.2583], ["O", 0.294, 0.5721, 0.3918], ["Ti", 0.2416, 0.4983, 0.5361], ["O", 0.5579, 0.1951, 0.8039], ["O", 0.2515, 0.5834, 0.6038], ["O", 0.8167, 0.9423, 0.712], ["O", 0.8881, 0.5251, 0.3279], ["O", 0.0052, 0.3921, 0.2856], ["Ti", 0.973, 0.9503, 0.3171], ["Ti", 0.9755, 0.252, 0.33], ["O", 0.5499, 0.2359, 0.6131], ["O", 0.1004, 0.0235, 0.6883], ["O", 0.7168, 0.5235, 0.6221], ["Ti", 0.3947, 0.9906, 0.457], ["O", 0.7399, 0.1161, 0.6484], ["O", 0.6375, 0.5489, 0.3627], ["Ti", 0.1163, 0.6638, 0.48], ["Ti", 0.0789, 0.9622, 0.6253], ["Ti", 0.3247, 0.8791, 0.6698], ["O", 0.7951, 0.9986, 0.4209], ["O", 0.1447, 0.7299, 0.6548], ["O", 0.8444, 0.2582, 0.3794], ["O", 0.0004, 0.9488, 0.8962], ["Si", 0.7608, 0.6806, 0.6432], ["O", 0.8403, 0.7617, 0.4376], ["O", 0.2963, 0.6758, 0.4914], ["O", 0.8006, 0.8145, 0.3322], ["Ti", 0.1648, 0.1867, 0.7381], ["O", 0.0851, 0.117, 0.8004], ["O", 0.938, 0.823, 0.7933], ["O", 0.2271, 0.8872, 0.3493], ["O", 0.4449, 0.3752, 0.4319], ["O", 0.1575, 0.5081, 0.7069], ["O", 0.4181, 0.5735, 0.6815], ["O", 0.6259, 0.0262, 0.336], ["O", 0.3538, 0.6391, 0.7741], ["O", 0.9371, 0.0935, 0.2972], ["O", 0.4476, 0.8793, 0.832], ["Ti", 0.6382, 0.9398, 0.8282], ["O", 0.677, 0.5628, 0.5217], ["O", 0.4374, 0.5697, 0.5552], ["O", 0.6219, 0.8378, 0.2464], ["O", 0.3671, 0.8078, 0.2852], ["O", 0.6517, 0.7291, 0.6214], ["O", 0.2434, 0.1255, 0.3206], ["O", 0.0407, 0.8772, 0.275], ["O", 0.9034, 0.9166, 0.5165], ["O", 0.0928, 0.658, 0.2577], ["Ti", 0.2142, 0.8371, 0.2799], ["O", 0.2797, 0.3743, 0.75], ["O", 0.8379, 0.4518, 0.2289], ["Ti", 0.5518, 0.2981, 0.4081], ["Ti", 0.388, 0.0611, 0.7753], ["Ti", 0.5367, 0.8486, 0.3049], ["O", 0.5883, 0.1551, 0.4351], ["Ti", 0.1073, 0.552, 0.6467], ["Si", 0.9159, 0.3605, 0.5554], ["Ti", 0.8853, 0.0889, 0.6681], ["O", 0.6608, 0.8037, 0.7983], ["O", 0.7347, 0.1087, 0.7929], ["Ti", 0.9398, 0.9813, 0.446], ["Si", 0.9585, 0.5098, 0.2734], ["O", 0.7297, 0.296, 0.7239], ["Ti", 0.2853, 0.7452, 0.7992], ["O", 0.9467, 0.4092, 0.6166], ["O", 0.4966, 0.9025, 0.4339], ["O", 0.4623, 0.3238, 0.539], ["O", 0.4353, 0.2883, 0.2502], ["O", 0.2452, 0.9723, 0.8268], ["Ti", 0.0319, 0.1501, 0.5446], ["Ti", 0.7907, 0.8028, 0.7544], ["O", 0.3211, 0.1549, 0.7448], ["Si", 0.719, 0.2483, 0.7854], ["Ti", 0.075, 0.962, 0.8314], ["Si", 0.2929, 0.1409, 0.2579], ["Ti", 0.2961, 0.408, 0.3928], ["O", 0.2972, 0.4412, 0.4753], ["Si", 0.9915, 0.464, 0.8476], ["O", 0.1175, 0.2863, 0.3732], ["O", 0.3448, 0.1049, 0.4139], ["Ti", 0.4231, 0.7038, 0.4338], ["O", 0.733, 0.4274, 0.4291], ["O", 0.9619, 0.0497, 0.6101], ["O", 0.0639, 0.1464, 0.4729], ["O", 0.0588, 0.3643, 0.8572], ["O", 0.7513, 0.6666, 0.7062], ["Ti", 0.8475, 0.7285, 0.5072], ["Ti", 0.6851, 0.7095, 0.3868], ["O", 0.72, 0.9638, 0.8911], ["O", 0.2845, 0.851, 0.7437], ["O", 0.9517, 0.4944, 0.9059], ["O", 0.4095, 0.043, 0.5247], ["O", 0.1095, 0.616, 0.8232], ["O", 0.0343, 0.565, 0.4229], ["H", 0.7302, 0.6422, 0.2767], ["H", 0.0897, 0.0651, 0.218], ["H", 0.773, 0.4877, 0.2323], ["H", 0.7159, 0.8531, 0.245], ["H", 0.9117, 0.5543, 0.9071], ["H", 0.8062, 0.9628, 0.8979], ["H", 0.0542, 0.986, 0.9279], ["H", 0.0452, 0.2914, 0.8332]]}, "structure_after_r2scan": {"lattice_angstrom": [[11.0, 0.0, 0.0], [-5.5, 9.526, 0.0], [0.0, 0.0, 25.571]], "sites_fractional": [["Mo", 0.1279, 0.6329, 0.0685], ["S", 0.7942, 0.2987, 0.0067], ["S", 0.7939, 0.2977, 0.1286], ["Mo", 0.2959, 0.9659, 0.0685], ["S", 0.9611, 0.6336, 0.0077], ["S", 0.9604, 0.6325, 0.1292], ["Mo", 0.1279, 0.1338, 0.0682], ["S", 0.7932, 0.7988, 0.0073], ["S", 0.7937, 0.7992, 0.1298], ["Mo", 0.2946, 0.4663, 0.0684], ["S", 0.9607, 0.1324, 0.0069], ["S", 0.9606, 0.1331, 0.1292], ["Mo", 0.4611, 0.7989, 0.0688], ["S", 0.1287, 0.4668, 0.0073], ["S", 0.1271, 0.4657, 0.1295], ["Mo", 0.461, 0.2989, 0.0679], ["S", 0.1285, 0.966, 0.0084], ["S", 0.1274, 0.9651, 0.1288], ["Mo", 0.6274, 0.6322, 0.0686], ["S", 0.2943, 0.2999, 0.0069], ["S", 0.2956, 0.3004, 0.1289], ["Mo", 0.7939, 0.9658, 0.0683], ["S", 0.4614, 0.6328, 0.0075], ["S", 0.461, 0.632, 0.1299], ["Mo", 0.6277, 0.1323, 0.0678], ["S", 0.2951, 0.799, 0.0075], ["S", 0.2946, 0.7991, 0.1299], ["Mo", 0.7943, 0.4651, 0.0681], ["S", 0.4608, 0.132, 0.0068], ["S", 0.4623, 0.1333, 0.1292], ["Mo", 0.9596, 0.7987, 0.0685], ["S", 0.6278, 0.466, 0.0072], ["S", 0.6275, 0.4645, 0.1293], ["Mo", 0.9611, 0.2994, 0.0678], ["S", 0.6267, 0.9647, 0.0075], ["S", 0.6279, 0.9669, 0.1295], ["Ti", 0.3747, 0.1398, 0.5729], ["O", 0.0652, 0.9823, 0.3865], ["O", 0.5616, 0.6642, 0.4532], ["O", 0.9922, 0.6985, 0.5163], ["O", 0.1905, 0.0975, 0.5656], ["O", 0.1523, 0.1348, 0.2332], ["O", 0.1693, 0.3301, 0.5643], ["Si", 0.2291, 0.0273, 0.3705], ["Si", 0.3097, 0.53, 0.7299], ["O", 0.9269, 0.7944, 0.6239], ["Ti", 0.8829, 0.4524, 0.3889], ["Ti", 0.6579, 0.4105, 0.5689], ["Ti", 0.4842, 0.4858, 0.4981], ["O", 0.7813, 0.3706, 0.5381], ["O", 0.386, 0.4317, 0.3316], ["O", 0.4508, 0.8351, 0.6372], ["O", 0.2928, 0.0028, 0.6272], ["O", 0.3096, 0.0083, 0.2436], ["O", 0.0615, 0.4896, 0.5234], ["Ti", 0.6822, 0.0726, 0.4008], ["Ti", 0.5322, 0.4241, 0.2997], ["O", 0.9042, 0.2146, 0.5408], ["O", 0.5492, 0.7602, 0.3645], ["O", 0.5667, 0.2963, 0.3381], ["Ti", 0.6462, 0.1926, 0.6684], ["O", 0.8541, 0.3952, 0.8129], ["O", 0.0385, 0.2268, 0.7042], ["O", 0.4953, 0.0598, 0.703], ["Ti", 0.4718, 0.6817, 0.6223], ["O", 0.2248, 0.8539, 0.4565], ["O", 0.6702, 0.5642, 0.2591], ["O", 0.3004, 0.5775, 0.3926], ["Ti", 0.2481, 0.5063, 0.5363], ["O", 0.5684, 0.2058, 0.8009], ["O", 0.2577, 0.5881, 0.6045], ["O", 0.8245, 0.9432, 0.7124], ["O", 0.8958, 0.5366, 0.3274], ["O", 0.0187, 0.4039, 0.2908], ["Ti", 0.9801, 0.9561, 0.3148], ["Ti", 0.9849, 0.2595, 0.3335], ["O", 0.5599, 0.2419, 0.6126], ["O", 0.1076, 0.0366, 0.6882], ["O", 0.7298, 0.532, 0.6216], ["Ti", 0.4014, 0.9997, 0.4567], ["O", 0.7511, 0.1193, 0.6485], ["O", 0.6398, 0.5518, 0.3625], ["Ti", 0.123, 0.6704, 0.4796], ["Ti", 0.0873, 0.971, 0.626], ["Ti", 0.3343, 0.8857, 0.6682], ["O", 0.8004, 0.0023, 0.4213], ["O", 0.1558, 0.7367, 0.6528], ["O", 0.8501, 0.2645, 0.381], ["O", 0.0158, 0.9448, 0.894], ["Si", 0.7679, 0.6864, 0.6447], ["O", 0.8469, 0.765, 0.4357], ["O", 0.3018, 0.6797, 0.4914], ["O", 0.8078, 0.8215, 0.332], ["Ti", 0.1747, 0.197, 0.7395], ["O", 0.0956, 0.1223, 0.8012], ["O", 0.9515, 0.8293, 0.7894], ["O", 0.2412, 0.8951, 0.3507], ["O", 0.4548, 0.3828, 0.4333], ["O", 0.1638, 0.5144, 0.707], ["O", 0.4258, 0.5864, 0.6824], ["O", 0.6328, 0.0315, 0.3357], ["O", 0.3596, 0.65, 0.7746], ["O", 0.9371, 0.1002, 0.302], ["O", 0.4605, 0.8954, 0.8289], ["Ti", 0.6502, 0.9537, 0.8278], ["O", 0.6814, 0.5656, 0.5209], ["O", 0.4441, 0.5775, 0.5552], ["O", 0.626, 0.8355, 0.2458], ["O", 0.3757, 0.8132, 0.2867], ["O", 0.6599, 0.7341, 0.6212], ["O", 0.2488, 0.1306, 0.3217], ["O", 0.0484, 0.8681, 0.2805], ["O", 0.9073, 0.9168, 0.5158], ["O", 0.1023, 0.6617, 0.2564], ["Ti", 0.2197, 0.8409, 0.2806], ["O", 0.2919, 0.3847, 0.7499], ["O", 0.8462, 0.4465, 0.2304], ["Ti", 0.5602, 0.3075, 0.4061], ["Ti", 0.4, 0.0697, 0.7724], ["Ti", 0.545, 0.8527, 0.304], ["O", 0.5922, 0.1624, 0.4326], ["Ti", 0.1124, 0.5565, 0.6466], ["Si", 0.9221, 0.3663, 0.5548], ["Ti", 0.8963, 0.0924, 0.6695], ["O", 0.6735, 0.8156, 0.8007], ["O", 0.7471, 0.12, 0.7905], ["Ti", 0.9457, 0.9852, 0.4456], ["Si", 0.9684, 0.5161, 0.2741], ["O", 0.7423, 0.3059, 0.7216], ["Ti", 0.2939, 0.7596, 0.7991], ["O", 0.951, 0.4121, 0.6163], ["O", 0.5031, 0.9106, 0.4346], ["O", 0.468, 0.3311, 0.5407], ["O", 0.4302, 0.2917, 0.2494], ["O", 0.2567, 0.9723, 0.8236], ["Ti", 0.0389, 0.1575, 0.5445], ["Ti", 0.7965, 0.8045, 0.7557], ["O", 0.3304, 0.1621, 0.7424], ["Si", 0.7304, 0.2593, 0.7835], ["Ti", 0.0882, 0.9649, 0.8292], ["Si", 0.2914, 0.1414, 0.2588], ["Ti", 0.3041, 0.414, 0.3943], ["O", 0.3027, 0.4448, 0.476], ["Si", 0.0046, 0.474, 0.8439], ["O", 0.1251, 0.2885, 0.3774], ["O", 0.3467, 0.1119, 0.4151], ["Ti", 0.431, 0.7117, 0.4334], ["O", 0.7418, 0.4349, 0.4273], ["O", 0.969, 0.0561, 0.6094], ["O", 0.0716, 0.1485, 0.4733], ["O", 0.0847, 0.3848, 0.8397], ["O", 0.7497, 0.666, 0.7074], ["Ti", 0.851, 0.7301, 0.505], ["Ti", 0.691, 0.7146, 0.386], ["O", 0.7282, 0.9865, 0.8916], ["O", 0.2936, 0.8592, 0.7413], ["O", 0.9713, 0.4861, 0.905], ["O", 0.4185, 0.0514, 0.5247], ["O", 0.1167, 0.6329, 0.823], ["O", 0.0439, 0.5715, 0.4222], ["H", 0.7441, 0.6387, 0.2797], ["H", 0.1171, 0.0799, 0.2015], ["H", 0.7803, 0.481, 0.2302], ["H", 0.69, 0.8024, 0.238], ["H", 0.9483, 0.5566, 0.9148], ["H", 0.8017, 0.9692, 0.9034], ["H", 0.0623, 0.9544, 0.9274], ["H", 0.0361, 0.2851, 0.8339]]}, "definitions": "The barrier for holes is the channel's valence edge less the insulator's, and that for electrons is the insulator's conduction edge less the channel's. By our own rule, the glass's valence edge passes over one filled level for every 20 anions, which in oxides usually puts it 0.2 to 0.7 eV under the highest, and with nitrogen can put it further. Its conduction edge passes over up to as many empty levels that are spread over fewer than ten atoms.", "run_times": ["r²SCAN and HSE06 on the channel in our DFT code, 2 runs (3 to 12 atoms): 8 to 30 s each on 16 vCPUs (AMD EPYC, Intel Xeon).", "melt, quench and vibrations of the glass with PET-MAD, 6 runs (105 atoms): 2,420 to 3,205 s each on 4 vCPUs (AMD EPYC).", "r²SCAN relaxation of the glass in our DFT code, 6 runs (105 atoms): 201 to 1,240 s each on 16 vCPUs (AMD EPYC, Intel Xeon).", "levels of the glass in our DFT code, once with HSE06 and twice with dielectric-dependent PBE0, 6 runs (105 atoms): 332 to 901 s each on 16 vCPUs (AMD EPYC, Intel Xeon).", "melt and quench of the film with PET-MAD, 16 runs (132 atoms): 990 to 1,675 s each on 4 vCPUs (AMD EPYC, Intel Xeon).", "relaxation of the sheet on the film with PET-MAD and D3, 16 runs (168 atoms): 290 to 605 s each on 4 vCPUs (AMD EPYC, Intel Xeon).", "r²SCAN+rVV10 relaxation of the stack in our DFT code, 16 runs (168 atoms): 79 to 251 s each on 16 vCPUs (AMD EPYC, Intel Xeon)."]}